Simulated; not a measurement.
{"fragment": "MoI4", "formula": "MoI4", "covered_by": "CH3*, 8 in the cell, or 6.5 a nm²", "face": "tetragonal MoSi₂(112)", "about": "Part of a network of reactions for the thermal atomic layer deposition of MoSi2 on itself. The slab was cut from the crystal at rev-vdW-DF2's lattice (a = 3.215, c = 7.867 Å), and is 8.3 Å thick, with its lowest 57% of atoms held and Si outermost. In rev-vdW-DF2 it had the lowest surface energy of 19 endings of 9 low-index faces that aren't polar, each in its smallest cell, at chemical potentials midway between those of the film's equilibria with its two neighbouring solids. In rev-vdW-DF2's tests of this slab with Cl, CO and an adatom, a finer k-mesh than the energies' moved an energy of adsorption by up to 0.02 eV (1.8%), a wider cell (where the site was the same) by 0.03 eV (2.3%), and more held layers by 0.09 eV (7.4%), where the percentages are of those energies' mean size. Its outer atoms shift off their symmetric places, in patterns that lie within 0.02 eV a cell of one another. The film is taken to be this form of the crystal, though it may grow in another, or be amorphous.", "method": "Plane-wave PAW DFT in our DFT code. rev-vdW-DF2 made the structures and vibrations, from starts that learned potentials proposed, and r²SCAN+rVV10, optB88-vdW and RPBE are single points on those structures. optB88-vdW is close kin to rev-vdW-DF2, so their agreement shows little. RPBE has no dispersion, so it binds large fragments too weakly, to the slab and to each other. A star marks what is adsorbed. Energies are electronic, with no zero-point energy unless they say so. PET-MAD ran with D3 dispersion. The slab is Mo24Si60, with its lowest 48 atoms held, in a cell of 1.24 nm² by 30 Å, with a dipole correction. Its k-mesh is 2×2 shifted for structures and 3×3 for energies, which are extrapolated from a Gaussian smearing of 0.2 eV. Each energy had a search for lower electronic states. rev-vdW-DF2's also tested for a magnet, and the other methods have spin only where it found one. In a bond or a structure the slab's atoms are marked (s) and the layer's (l), and z is from the slab's highest atom under the layer alone. Atoms count as bonded within 1.22 times the sum of their covalent radii plus 0.1 Å, and hollows of different stacking aren't told apart. Wavenumbers are with the slab held still, so by the reduced mass the stretch of a bond to one of its atoms is too low, by up to about half where that atom is much the lighter. The layer is held still too, so the stretch of a heavy atom's bond to one of its light atoms can be several times too low. The layer's copies are spectators, and whatever the equation names is added to them. Every structure has that same count, which stay whole on the slab but are arranged anew, and its energy is taken against the layer alone, as its own search arranged it, which needn't be the lowest way. What is added can squeeze the spectators into the rest of a small cell, which can cost more than on a wide face at this coverage. Only a metal atom that is added, bare or in a complex, may bond to spectators, and not if one of its ligands is their like. Any other bond to one counts as another species, and so as another step. Whether such a layer would form, or last at a process's temperature, isn't tested here.", "the_layer_alone_in_rev-vdW-DF2": {"copies_by_their_bonds": {"C to 1 Si": 7, "C to 1 Mo and 1 Si; H to 1 Mo": 1}, "it_rebuilds_the_face": "It moves atoms of the slab by up to about 1.2 Å."}, "known_errors": ["Against 9 binding energies of H, O and small molecules on Ru, Rh and Ir, derived from measurements, the mean absolute error was 0.33 eV (29% of the mean size) in rev-vdW-DF2, 0.49 (43%) in r²SCAN+rVV10, 0.33 (29%) in optB88-vdW and 0.29 (25%) in RPBE. In rev-vdW-DF2, all of them were too strong. RPBE's error is mostly that of NH₃ and two alkanes, which it binds too weakly or not at all. In rev-vdW-DF2, 7 differences between them of over 0.2 eV (0.61 on average) were 25% off, and 100% had the right sign. So rev-vdW-DF2 missed our pass mark (0.2 eV and 25%, with differences under 50% off and 85% right in sign). Trends between faces are barely tested. No measured case had a halogen, a precursor or a large ligand, or was on Mo or a compound.", "In all 26 whole reactions that were checked against tabulated enthalpies (of metal halides, carbonyls and RuO₄), all four methods put the way from the gaseous precursor to the film too far uphill, by a mean 1.6 to 1.9 eV a molecule (47% to 57% of the mean size). Their spread doesn't show this error, and how it's shared among the steps is unknown.", "That check is of clean faces. Among spectators only two values were checked, water's binding among O on Ru and CO's barrier to burning among O on Rh (with 0.44 of a layer, against the measured 0.5), and the mean absolute error was 0.18 eV (20% of the mean size) in rev-vdW-DF2, 0.33 (37%) in r²SCAN+rVV10, 0.18 (21%) in optB88-vdW and 0.27 (30%) in RPBE. These are too few for a pass.", "A lower arrangement may exist. A fragment that is no step's reactant has seldom had such a start.", "Of 161 random states and tops on covered faces, a search twice as long from another seed found one lower by over 0.1 eV for 29 (18%), by 1.12 eV at most, and only a higher one for 25. It found one for 1 of the 2 that had none.", "In 14 random cases with no spin in the narrower cells, VASP's r²SCAN+rVV10 gave the saddles' heights over their two ends within 0.008 eV of this program's on average (1.0% of their mean size), and 0.04 eV at worst."], "search": "The learned potential PET-MAD relaxed 112 starts, and then 64 changes to the lowest. The starts brought the free molecule down onto the layer or into a hole in it, or took its poses from the clean face, so a lower form may lie behind a barrier. Some were set aside, as it broke up (9 starts); one of the slab's atoms left its site (8 starts); two spectators came within bonding distance (3 starts); a spectator broke up (1 start). Another learned potential relaxed the lowest again. DFT relaxed 5 of the proposed structures.", "reaction": "MoI4(g) → MoI4*", "its_energy_eV": {"covered": {"rev-vdW-DF2": -0.49, "r²SCAN+rVV10": -0.53, "optB88-vdW": -0.68, "RPBE": 0.18, "range": "0.86 eV, 183% of their mean size (0.19 eV without RPBE)", "signs": "differ, but only by RPBE's"}, "clean": {"rev-vdW-DF2": -3.43, "r²SCAN+rVV10": -3.49, "optB88-vdW": -3.39, "RPBE": -1.66}}, "rise_from_the_clean_face_eV": {"rev-vdW-DF2": 2.95, "r²SCAN+rVV10": 2.96, "optB88-vdW": 2.72, "RPBE": 1.84, "range": "1.12 eV, 43% of their mean size (0.24 eV without RPBE)", "signs": "agree"}, "entrance": "PET-MAD pressed the molecule through the layer onto the slab and lifted it off in several ways, and DFT relaxed only the highest point of the lowest one or two, with the height of its centre held and springs that keep its bonds from stretching far, which can raise it. A point whose layer then moved by over 0.8 Å is passed over, so the easiest way in may be lower. It lay 4.9 Å from the slab, and at 0.76 eV against the free molecule in rev-vdW-DF2. It was still 1.5 Å above the layer there, so that energy probably comes from bending the molecule or rearranging the layer, which weren't told apart. It may be a real cost of getting ready to bind, or may be the search's. The layer moved by up to 0.6 Å in that relaxation, so a point further in may lie higher.", "in_rev-vdW-DF2": {"bonded": "it lies clear of the slab", "bonded_on_the_clean_face": "Mo to 1 Mo and 2 Si; I to 1 Si (×4)", "bonds_to_the_slab_Å": "none, and the nearest contact is 5.38 Å", "own_bonds_Å": {"Mo1–I2": 2.59, "Mo1–I3": 2.58, "Mo1–I4": 2.6, "Mo1–I5": 2.6}, "bader_charge_e": -0.12, "bader_charges_e": {"Mo1": 1.07, "I2": -0.29, "I3": -0.28, "I4": -0.31, "I5": -0.31}, "work_function_eV": {"the_layer_alone": 4.03, "with_it": 4.58}, "moment_of_the_cell_μB": 2.15, "wavenumbers_cm-1": "5 9 10 16 17 20 29 33 41 43 46 152 242 246 252", "to_the_nearest_spectators_Å": ["I4–H(l) 3.10", "I4–H(l) 3.18", "I5–H(l) 3.30"], "structure_Å": "Mo1 0.00 0.00 5.67; I2 2.28 1.23 5.76; I3 -0.86 -0.46 8.06; I4 0.27 -2.28 4.44; I5 -1.72 1.50 4.41; H(l) -0.15 -4.29 2.12; H(l) 1.64 -0.37 2.30; H(l) -2.53 0.82 1.28"}, "notes": ["MoI4* is bound differently on the clean face (Mo to 1 Mo and 2 Si; I to 1 Si (×4)), so the two faces' values are of unlike states."], "doubts": ["Some of these results are doubtful; see the notes after them."], "notes_on_the_results": {"doubts": ["MoI4*, with the layer, moves an atom of the slab by about 1.27 Å, so it doesn't simply lie on the face as that was cut.", "In rev-vdW-DF2 2 of 5 starts of MoI4* on the clean face didn't stay as they were. The lowest of those became MoI2* + 2 I*, 1.99 eV below the given state, which may be short-lived.", "On PET-MAD 25 of 112 starts of MoI4* on the clean face broke up, so it may split as it lands. Its state is only the lowest that stayed whole."]}, "run_times": ["a search for a fragment's layers with the learned potential PET-MAD (156 atoms): 6,639 s on 16 vCPUs (AMD EPYC).", "anneals by molecular dynamics, and relaxations with a learned potential, and not DFT (116 atoms): 93 s on one shared H100.", "relaxations with a learned potential, and not DFT, 2 runs (116 to 121 atoms): 1 to 3 s each on one shared H100.", "rev-vdW-DF2 relaxation of a slab in our DFT code, 9 runs (116 to 121 atoms): 142 to 1,317 s each on 16 vCPUs (AMD EPYC, Intel Xeon).", "rev-vdW-DF2 single point on a slab in our DFT code, with a search for lower electronic states, 3 runs (116 atoms): 71 to 711 s each on 16 vCPUs (AMD EPYC, Intel Xeon).", "a search for a fragment's poses with the learned potential PET-MAD (89 atoms): 1,385 s on 16 vCPUs (AMD EPYC).", "a search for a fragment's poses among spectators with the learned potential PET-MAD (121 atoms): 1,724 s on 16 vCPUs (AMD EPYC).", "r²SCAN+rVV10 single point on a slab in our DFT code, with a search for lower electronic states (116 atoms): 89 s on 16 vCPUs (AMD EPYC).", "optB88-vdW single point on a slab in our DFT code, with a search for lower electronic states (116 atoms): 77 s on 16 vCPUs (Intel Xeon).", "RPBE single point on a slab in our DFT code, with a search for lower electronic states (116 atoms): 62 s on 16 vCPUs (AMD EPYC).", "rev-vdW-DF2 single point on a slab in our DFT code, with a search for lower electronic states, 2 runs (121 atoms): 193 to 219 s each on 32 vCPUs (AMD EPYC, Intel Xeon).", "rev-vdW-DF2 force constants of an adsorbate by finite differences in our DFT code (121 atoms): 976 s on 16 vCPUs (Intel Xeon).", "r²SCAN+rVV10 single point on a slab in our DFT code, with a search for lower electronic states, 2 runs (121 atoms): 253 to 290 s each on 32 vCPUs (AMD EPYC).", "optB88-vdW single point on a slab in our DFT code, with a search for lower electronic states, 2 runs (121 atoms): 126 to 145 s each on 32 vCPUs (AMD EPYC).", "RPBE single point on a slab in our DFT code, with a search for lower electronic states, 2 runs (121 atoms): 107 to 266 s each on 32 vCPUs (AMD EPYC, Intel Xeon).", "rev-vdW-DF2 relaxation with a molecule's height held in our DFT code, with the learned potential PET-MAD choosing the steps, 2 runs (121 atoms): 239 to 292 s each on 16 vCPUs (AMD EPYC)."]}